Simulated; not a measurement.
{"formula": "NiRh3Ga", "space_group": "Cmcm", "property": "band gap", "method": {"name": "HSE06, without phonons or spin–orbit coupling", "program": "dft", "known_error": "In our tests HSE06 closed several narrow gaps, of up to 0.3 eV, and an optical one of 0.75 eV. A zero can also be false where the real crystal has a lower symmetry."}, "notes": ["The remaining notes are on the crystal's structure and ground state.", "r²SCAN can give a metal moments that are too large, or that the real one lacks, and can choose the wrong order."], "caution": "The crystal's structure or ground state is in some doubt; see the notes after the results.", "values": {"band_gap_eV": 0.0}, "structure": {"cell": {"a": 3.89, "b": 17.378, "c": 3.884}, "sites": [["Ni", "4c", 0, 0.152, 0.25], ["Rh", "4c", 0, 0.5548, 0.25], ["Rh", "4c", 0, 0.7504, 0.25], ["Rh", "4c", 0, 0.9472, 0.25], ["Ga", "4c", 0, 0.3479, 0.25]], "relaxed_in": "r²SCAN", "starting_structure": "a calculated one from the Alexandria database"}, "ground_state": {"method": "r²SCAN", "program": "dft", "energy_above_hull_meV_per_atom": 68, "band_gap_eV": 0.0, "magnetic_order": "ferromagnetic", "kind_of_order_is_decided_in_this_method": false}, "notes_on_the_results": {"notes": ["Neither spin has a gap at the Fermi level in HSE06.", "HSE06's result is from a start with a U on the d or f orbitals (but none in the result), which ends 8 meV per atom below the usual start, with no atom moved.", "The remaining notes are on the crystal's structure and ground state.", "The magnetic order is undecided, since the lowest states are too close to rank with confidence."]}, "run_times": {"this_property": ["HSE06 single point with band energies, 2 runs (10 atoms, 100 k-points, bands at 7 k-points, spin-polarised): 59 to 62 s each on 16 vCPUs (AMD EPYC).", "HSE06 single point (10 atoms, 100 k-points, spin-polarised): 35 s on 16 vCPUs (AMD EPYC).", "Together these used 42 vCPU-minutes."]}}